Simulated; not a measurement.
{"series": "Permittivity and gap: perovskite BaZrO₃ with 1 Mg for Zr in 8 formula units, made neutral, in the lowest arrangement found, stress-free", "what_changes": "what makes it neutral", "about": "These values are gathered from the members' own records, and the series may have further members that aren't given here. A pair of members is compared in the methods that have both. The methods disagree on it if two put it in opposite orders, each by more than any stated margin, and it's otherwise too close to tell if one is within that margin. Signs are counted likewise. A percentage is null where the mean size is within the margin. Agreement between methods doesn't show that they're right.", "quantities": [{"quantity": "1000 over the mean static permittivity", "methods_and_checks": ["DFT in VASP at 0 K, in small ordered cells, from structures that the learned potential PET-MAD proposed. Each functional has its own relaxations. A ferroelectric cell's permittivity is that of one frozen domain. So a dopant or strain that makes it more polar can lower it here, and yet raise it at room temperature, by bringing the Curie point nearer. No such permittivity has a check against measurements. Of the checks against measurements that bear on such cells, r²SCAN+rVV10 passed 2 and missed 1, as the members' records say. It missed the check of changes with doping and alloying. A doped cell is one arrangement in one shape of cell, either of which can decide the sign of a change."], "members": [{"member": "1 O vacancy", "note": "By formal charges, its ions' shifts give a polarisation in µC/cm² of 4.4 in r²SCAN+rVV10, 5.1 in PBEsol and 5.1 in the LDA. Its own record lists a doubt.", "r²SCAN+rVV10": 25.3, "PBEsol": 22.2, "LDA": 24.9}, {"member": "1 W for Zr", "note": "As the cell repeats, its added W and Mg atoms form endless rows of sites under 4 Å apart. Its own record lists a doubt.", "r²SCAN+rVV10": 11.5, "PBEsol": 9.7, "LDA": 15.5}, {"member": "2 Nb for Zr", "note": "As the cell repeats, its added Mg and Nb atoms form endless sheets of sites under 4 Å apart. Its own record lists a doubt.", "r²SCAN+rVV10": 16.1, "PBEsol": 14.2, "LDA": 17.5}, {"member": "2 Ta for Zr", "note": "As the cell repeats, its added Mg and Ta atoms form endless sheets of sites under 4 Å apart. Its own record lists a doubt.", "r²SCAN+rVV10": 20.5, "PBEsol": 17.8, "LDA": 20.6}], "agreement": {"margin": 0.4, "all methods": {"on_each_member's_sign": {"agree": 4, "disagree": 0}, "on_each_pair's_order": {"agree": 6, "disagree": 0}}, "PBEsol against r²SCAN+rVV10": {"on_each_member's_sign": {"agree": 4, "disagree": 0}, "on_each_pair's_order": {"agree": 6, "disagree": 0}, "mean_difference": -2.38, "mean_absolute_difference_as_percent_of_the_mean_size": 12.9, "mean_absolute_difference_in_changes_between_members_as_percent_of_their_mean_size": 10.3}, "LDA against r²SCAN+rVV10": {"on_each_member's_sign": {"agree": 4, "disagree": 0}, "on_each_pair's_order": {"agree": 6, "disagree": 0}, "mean_difference": 1.27, "mean_absolute_difference_as_percent_of_the_mean_size": 8.0, "mean_absolute_difference_in_changes_between_members_as_percent_of_their_mean_size": 31.7}}}, {"quantity": "the permittivity between fields of ±1 MV/cm along the most polarisable axis", "methods_and_checks": ["DFT in VASP at 0 K, in small ordered cells, from structures that the learned potential PET-MAD proposed. Each functional has its own relaxations. For such cells it has no check against measurements. A doped cell is one arrangement in one shape of cell, either of which can decide the sign of a change."], "members": [{"member": "1 O vacancy", "note": "Its own record lists a doubt.", "r²SCAN+rVV10": 42.9, "PBEsol": 51.3, "LDA": 45.7}, {"member": "1 W for Zr", "note": "As the cell repeats, its added W and Mg atoms form endless rows of sites under 4 Å apart. Its own record lists a doubt.", "r²SCAN+rVV10": 75.8, "PBEsol": 86.4, "LDA": 68.5}, {"member": "2 Nb for Zr", "note": "As the cell repeats, its added Mg and Nb atoms form endless sheets of sites under 4 Å apart. Its own record lists a doubt.", "r²SCAN+rVV10": 62.3, "PBEsol": 67.6, "LDA": 55.2}, {"member": "2 Ta for Zr", "note": "As the cell repeats, its added Mg and Ta atoms form endless sheets of sites under 4 Å apart. Its own record lists a doubt.", "r²SCAN+rVV10": 48.2, "PBEsol": 55.9, "LDA": 48.7}], "agreement": {"margin": 2.1, "all methods": {"on_each_member's_sign": {"agree": 4, "disagree": 0}, "on_each_pair's_order": {"agree": 6, "disagree": 0}}, "PBEsol against r²SCAN+rVV10": {"on_each_member's_sign": {"agree": 4, "disagree": 0}, "on_each_pair's_order": {"agree": 6, "disagree": 0}, "mean_difference": 8.0, "mean_absolute_difference_as_percent_of_the_mean_size": 14.0, "mean_absolute_difference_in_changes_between_members_as_percent_of_their_mean_size": 14.7}, "LDA against r²SCAN+rVV10": {"on_each_member's_sign": {"agree": 4, "disagree": 0}, "on_each_pair's_order": {"agree": 6, "disagree": 0}, "mean_difference": -2.77, "mean_absolute_difference_as_percent_of_the_mean_size": 7.7, "mean_absolute_difference_in_changes_between_members_as_percent_of_their_mean_size": 33.6}}}, {"quantity": "the gap, in eV", "methods_and_checks": ["DFT in VASP at 0 K, in small ordered cells, from structures that the learned potential PET-MAD proposed. Each functional has its own relaxations, but for the hybrids and any G₀W₀, which are on the r²SCAN+rVV10 structures. Of the checks against measurements that bear on such cells, HSE06 passed 1 and missed none, as the members' records say. A doped cell is one arrangement in one shape of cell, either of which can decide the sign of a change."], "members": [{"member": "1 O vacancy", "note": "Its own record lists a doubt.", "r²SCAN+rVV10": 3.17, "PBEsol": 2.91, "LDA": 2.94, "HSE06": 4.25, "dielectric-dependent hybrid": 4.64}, {"member": "1 W for Zr", "note": "As the cell repeats, its added W and Mg atoms form endless rows of sites under 4 Å apart. Its own record lists a doubt.", "r²SCAN+rVV10": 2.32, "PBEsol": 1.99, "LDA": 1.97, "HSE06": 3.29, "dielectric-dependent hybrid": 3.66}, {"member": "2 Nb for Zr", "note": "As the cell repeats, its added Mg and Nb atoms form endless sheets of sites under 4 Å apart. Its own record lists a doubt.", "r²SCAN+rVV10": 3.1, "PBEsol": 2.68, "LDA": 2.7, "HSE06": 4.11, "dielectric-dependent hybrid": 4.42}, {"member": "2 Ta for Zr", "note": "As the cell repeats, its added Mg and Ta atoms form endless sheets of sites under 4 Å apart. Its own record lists a doubt.", "r²SCAN+rVV10": 3.41, "PBEsol": 2.93, "LDA": 2.94, "HSE06": 4.41, "dielectric-dependent hybrid": 4.76}], "agreement": {"margin": 0.02, "all methods": {"on_each_member's_sign": {"agree": 4, "disagree": 0}, "on_each_pair's_order": {"agree": 5, "disagree": 0, "too_close_to_tell": 1}}, "PBEsol against r²SCAN+rVV10": {"on_each_member's_sign": {"agree": 4, "disagree": 0}, "on_each_pair's_order": {"agree": 5, "disagree": 0, "too_close_to_tell": 1}, "mean_difference": -0.372, "mean_absolute_difference_as_percent_of_the_mean_size": 12.4, "mean_absolute_difference_in_changes_between_members_as_percent_of_their_mean_size": 22.5}, "LDA against r²SCAN+rVV10": {"on_each_member's_sign": {"agree": 4, "disagree": 0}, "on_each_pair's_order": {"agree": 5, "disagree": 0, "too_close_to_tell": 1}, "mean_difference": -0.362, "mean_absolute_difference_as_percent_of_the_mean_size": 12.1, "mean_absolute_difference_in_changes_between_members_as_percent_of_their_mean_size": 23.1}, "HSE06 against r²SCAN+rVV10": {"on_each_member's_sign": {"agree": 4, "disagree": 0}, "on_each_pair's_order": {"agree": 6, "disagree": 0}, "mean_difference": 1.02, "mean_absolute_difference_as_percent_of_the_mean_size": 33.8, "mean_absolute_difference_in_changes_between_members_as_percent_of_their_mean_size": 10.2}, "dielectric-dependent hybrid against r²SCAN+rVV10": {"on_each_member's_sign": {"agree": 4, "disagree": 0}, "on_each_pair's_order": {"agree": 6, "disagree": 0}, "mean_difference": 1.37, "mean_absolute_difference_as_percent_of_the_mean_size": 45.7, "mean_absolute_difference_in_changes_between_members_as_percent_of_their_mean_size": 13.8}}}]}